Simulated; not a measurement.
{"formula": "ScRuRhIn", "space_group": "F-43m", "property": "optical response and colour of a metal", "method": {"name": "r²SCAN", "program": "dft", "known_error": "In our tests on 21 metals, its reflectance near 633 nm missed the measured one by 4 percentage points in the median, but by 19 to 28 in copper, TiN and AuAl₂, and in an earlier test by 38 in VN."}, "notes": ["The spectrum is that of independent particles, without local fields or spin–orbit coupling. The free electrons' damping isn't calculated, but taken as 0.1 eV. The transitions between bands are smeared by 0.1 eV, and their lifetimes, which would smooth peaks and dips, are left out.", "A reflectance is a flat surface's at normal incidence, and the colour is that of its mirror reflection in daylight. They and ε are means over polarisations. The film is free-standing and has that mean ε, and the sunlight is AM1.5G. The sphere is far smaller than the wavelength, and a value for a range is a mean over photon energy. The dip is the lowest clear local minimum from 390 to 750 nm, and its place is only rough.", "The lowest plasmon is taken as the first energy at which ε₁ rises through zero with an ε₂ under 2, or under 5 if that zero is sharp. The strongest peak of energy loss can lie far higher. Over 8 eV ε₁ often grazes zero, so the plasmon can be many eV wide, and another zero could have counted. Its energy hasn't been tested against measurement."], "caution": "The crystal's structure or ground state is in some doubt; see the notes after the results.", "structure": {"cell": {"a": 6.398}, "sites": [["Sc", "4a", 0, 0, 0], ["Ru", "4c", 0.25, 0.25, 0.25], ["Rh", "4d", 0.75, 0.75, 0.75], ["In", "4b", 0.5, 0.5, 0.5]], "relaxed_in": "r²SCAN", "starting_structure": "a calculated one from the Alexandria database"}, "values": {"unscreened_plasma_energy_of_free_electrons_eV": 4.84, "lowest_plasmon_eV": 13.26, "interband_onset_eV": null, "reflectance_percent": {"450 nm": 43, "550 nm": 44, "633 nm": 49, "650 nm": 51}, "permittivity_at_633_nm": {"ε1": -0.21, "ε2": 15}, "dip_in_reflectance": {"wavelength_nm": 490, "reflectance_percent": 38}, "interband_ε2": {"0.5 eV": 34, "0.75 eV": 19, "1 eV": 18, "1.25 eV": 18, "1.5 eV": 23, "2 eV": 14, "3 eV": 16, "5 eV": 8.1}, "plasmonic_quality_−ε1/ε2_at_633_nm": 0.01, "colour_CIELAB": {"L*": 72, "a*": 4, "b*": 2, "C*": 5}, "sunlight_absorbed_by_an_opaque_piece_percent": 47, "daylight_through_a_10_nm_film_percent": 33, "absorption_of_a_small_sphere_in_water_um2_per_um3": {"400 to 700 nm": 14, "700 to 1350 nm": 6.6}, "mean_interband_ε2_from_800_to_2500_nm": 21}, "ground_state": {"method": "r²SCAN", "program": "dft", "energy_above_hull_meV_per_atom": 24, "magnetic_order": "none"}, "notes_on_the_results": {"notes": ["The mean ε₁ first rises through zero at 1.17 eV, but with an ε₂ of 19 that is too damped to count as a plasmon. The lowest zero that is sharp, or has little loss, is the plasmon at 13.26 eV.", "Up to 8 eV, the mean ε₂ of the transitions between bands has local peaks of 23 at 1.5 eV, 17 at 3.3 eV and 20 at 4.3 eV. It is already over 1 at 0.3 eV, the lowest energy that is looked at, so no onset is given. A clear window, in which it stays under 1 just above the plasmon, is looked for only where the plasmon lies under 5 eV.", "Between 0.5 and 5 eV, a small sphere of it in water absorbs with its most prominent peak at 2.40 eV, where its cross-section for each volume is 17 μm² per μm³ and ε is 3.0 + 12i. By 5 eV that cross-section has risen further, to 64. The sphere's plasmon needs ε₁ near −3.5 and a small ε₂.", "The remaining notes are on the crystal's structure and ground state.", "Another structure of this formula, one from Alexandria in space group Pmmm, lies 22 meV per atom below the crystal."]}, "run_times": {"this_property": ["r²SCAN single point with independent-particle optics (4 atoms, 1,024 k-points, 65 bands, k·p interpolation between the k-points): 34 s on 4 vCPUs (Intel Xeon)."]}}